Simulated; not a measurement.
{"formula": "C5H5N9O6", "space_group": "P-1", "property": "relaxed structure and formation energy", "method": {"name": "r²SCAN+rVV10", "program": "dft", "known_error": "On molecular and organic crystals with hydrogen in our tests, none with a Hubbard U, it put 14 formation energies 0.1 eV per atom below their measured enthalpies, and made volumes 5% too small, on average. Its competing phases and elements may have used any of our builds. Put on one zero, their energies agreed within 0.13 meV per atom in nine of ten, but about one magnetic run in fifty ended in another state."}, "notes": ["The hull is built from a list of measured and predicted phases of these elements, in the same method. Most of those were relaxed by a learned potential and then loosely by DFT, which in a few left the potential's cell as it was.", "The formation energy leaves out zero-point energy, which matters with so much hydrogen, and in our tests those of compounds rich in N–H bonds lay 0.06 to 0.19 eV per atom below their measured enthalpies.", "The cohesive energy is relative to free atoms, and not to free molecules.", "An organic compound can lie far above the hull and still keep, since its bonds change only over high barriers.", "The groups are judged by their atoms' distances, and leave out bonds to metals.", "A label such as C1 counts that element's sites, in the structure's order.", "The formation energy is relative to graphite, H₂ molecules, O₂ molecules and N₂ molecules.", "Our list of phases has no other structure of this formula, so none was compared.", "In a crystal of molecules, the gap in r²SCAN+rVV10 was typically 35 to 45% narrower than by G₀W₀ in our tests."], "values": {"formation_energy_eV_per_atom": -0.051, "energy_above_hull_meV_per_atom": 607, "cohesive_energy_eV_per_atom": 4.47, "band_gap_eV": 2.71, "gap_is_direct": false, "least_direct_gap_eV": 2.73, "density_g_per_cm3": 1.88, "volume_Å3_per_atom": 10.16, "magnetic_order": "none", "covalent_groups_of_non_metals_per_formula_unit": {"C5HN8O6": 1, "NH4": 1}, "dimensions_of_bonding": 0, "is_polar": false, "nearest_neighbours_Å": {"H–N": 1.02, "C–H": 1.08, "O–N": 1.22, "C–N": 1.32, "N–N": 1.32, "C–C": 1.39}, "neighbours": {"C1, C3 and C5": "2 N at 1.33 to 1.43 Å and 1 C at 1.39 to 1.40 Å", "C2": "2 C at 1.39 Å and 1 N at 1.40 Å", "C4": "1 H at 1.08 Å, 1 N at 1.32 Å and 1 C at 1.40 Å (N–C–C 107°)", "H1 and H3": "1 N at 1.02 Å, facing 1 O at 2.10 to 2.17 Å (N–H···O 161 to 172°)", "H2 and H4": "1 N at 1.04 Å, facing 1 N at 1.89 to 1.97 Å (N–H···N 159 to 176°)", "H5": "1 C at 1.08 Å", "O1, O2, O3, O4, O5 and O6": "1 N at 1.22 to 1.23 Å", "N1, N5, N6 and N8": "1 N at 1.32 to 1.34 Å and 1 C at 1.32 to 1.35 Å (N–N–C 102 to 108°)", "N2": "2 N at 1.32 and 1.34 Å and 1 C at 1.40 Å", "N3, N7 and N9": "2 O at 1.22 to 1.23 Å (124 to 125° apart) and 1 C at 1.42 to 1.43 Å", "N4": "4 H (2 at 1.02 and 2 at 1.04 Å)"}, "lowest_mixture_of_other_formulas": [{"formula": "C3H3O3N3", "space_group": "C2/c", "share_of_atoms": 0.667, "formation_energy_eV_per_atom": -0.711, "structure_is_from": "the Materials Project"}, {"formula": "N2", "space_group": "P4_2/mnm", "share_of_atoms": 0.187, "formation_energy_eV_per_atom": -0.047, "structure_is_from": "the Materials Project"}, {"formula": "CO2", "space_group": "Pa-3", "share_of_atoms": 0.08, "formation_energy_eV_per_atom": -1.384, "structure_is_from": "the Materials Project"}, {"formula": "NH4HCO3", "space_group": "Pccn", "share_of_atoms": 0.067, "formation_energy_eV_per_atom": -0.965, "structure_is_from": "the Materials Project"}], "energy_above_that_mixture_meV_per_atom": 607}, "measured": ["The calculation began from the structure of COD 7132475 (doi:10.1039/d3cc05116a).", "Measured: volume 10.58 Å³/atom (107 K, diffraction)."], "structure": {"cell": {"a": 5.214, "b": 8.981, "c": 12.194, "alpha": 109.22, "beta": 99.37, "gamma": 102.85}, "sites": [["C", "2i", 0.0464, 0.4201, 0.1898], ["C", "2i", 0.0592, 0.704, 0.7709], ["C", "2i", 0.1151, 0.2133, 0.4796], ["C", "2i", 0.3166, 0.1725, 0.4231], ["C", "2i", 0.3207, 0.7757, 0.8472], ["H", "2i", 0.0253, 0.8337, 0.0939], ["H", "2i", 0.1069, 0.3598, 0.911], ["H", "2i", 0.1664, 0.1985, 0.8134], ["H", "2i", 0.3133, 0.2608, 0.9601], ["H", "2i", 0.4819, 0.1277, 0.4496], ["O", "2i", 0.1123, 0.7566, 0.3728], ["O", "2i", 0.2084, 0.1255, 0.631], ["O", "2i", 0.2624, 0.0336, 0.066], ["O", "2i", 0.3746, 0.6141, 0.1678], ["O", "2i", 0.4435, 0.0085, 0.8085], ["O", "2i", 0.4773, 0.5243, 0.3096], ["N", "2i", 0.0475, 0.7331, 0.5838], ["N", "2i", 0.0575, 0.257, 0.3237], ["N", "2i", 0.0666, 0.1944, 0.5865], ["N", "2i", 0.1378, 0.2458, 0.8977], ["N", "2i", 0.1403, 0.5764, 0.8988], ["N", "2i", 0.2758, 0.2016, 0.3233], ["N", "2i", 0.3175, 0.5282, 0.2255], ["N", "2i", 0.3664, 0.6963, 0.9213], ["N", "2i", 0.4873, 0.0743, 0.1366]], "relaxed_in": "r²SCAN+rVV10", "before_relaxation": {"source": "a measured one from the Crystallography Open Database", "space_group": "P-1", "cell": {"a": 5.184, "b": 9.128, "c": 12.391, "alpha": 107.31, "beta": 99.54, "gamma": 102.74}, "sites": [["C", "2i", 0.0385, 0.4191, 0.1905], ["C", "2i", 0.0631, 0.7073, 0.7729], ["C", "2i", 0.1233, 0.2111, 0.4757], ["C", "2i", 0.317, 0.1653, 0.418], ["C", "2i", 0.3203, 0.7778, 0.8497], ["H", "2i", 0.002, 0.8195, 0.095], ["H", "2i", 0.112, 0.345, 0.9063], ["H", "2i", 0.167, 0.2116, 0.8266], ["H", "2i", 0.293, 0.2605, 0.9533], ["H", "2i", 0.459, 0.1228, 0.4415], ["O", "2i", 0.0901, 0.75, 0.3741], ["O", "2i", 0.2207, 0.1248, 0.6276], ["O", "2i", 0.2627, 0.0349, 0.0662], ["O", "2i", 0.3655, 0.6212, 0.176], ["O", "2i", 0.44, 0.009, 0.8103], ["O", "2i", 0.4646, 0.5241, 0.3134], ["N", "2i", 0.0413, 0.7343, 0.586], ["N", "2i", 0.0559, 0.2511, 0.3201], ["N", "2i", 0.0815, 0.1956, 0.584], ["N", "2i", 0.1382, 0.249, 0.8985], ["N", "2i", 0.1439, 0.5752, 0.8977], ["N", "2i", 0.2702, 0.1919, 0.3179], ["N", "2i", 0.3078, 0.5303, 0.23], ["N", "2i", 0.3693, 0.6979, 0.9225], ["N", "2i", 0.4879, 0.0735, 0.1349]]}}, "notes_on_the_results": {"notes": ["DFT reaches this structure both by itself and after a learned potential has taken the relaxation's first steps. No distortion of lower symmetry was looked for, except any that an order of spins or orbitals brings, so the crystal may be unstable against one.", "The strongest bonds, judged by their lengths, form separate C₅HO₆N₈ and NH₄ groups, and the shortest contact between those is H–N at 1.89 Å. Between atoms other than H it is N–N at 2.71 Å.", "No moments survive from a start with parallel spins.", "The band gap is indirect, from a point near k = (0.46, 0.29, −0.29) to the zone-boundary point k = (−0.5, 0.5, 0.5). At their nearest, the two edges' k-points lie 0.17 Å⁻¹ apart. The least direct gap lies at a point near k = (0.49, −0.35, 0.3). Here k is in the reciprocal axes of the conventional cell."]}, "run_times": {"relaxation_and_ground_state": ["The learned potential PET-MAD, first guess at the structure, which DFT may not use (50 atoms): 37 s on 4 vCPUs (AMD EPYC).", "r²SCAN+rVV10 single point, 2 runs (50 atoms, 24 k-points, spin-polarised): 14 s each on 16 vCPUs.", "r²SCAN+rVV10 relaxation, 4 runs (50 atoms): from 18 s (16 k-points, 8 steps) to 34 s (24 k-points, 15 steps) on 16 vCPUs (AMD EPYC), summing to 99 s.", "r²SCAN+rVV10 single point with band energies, 3 runs (50 atoms, 24 k-points): from 10 s (bands at 15 k-points) to 21 s (bands at 70 k-points) on 16 vCPUs (AMD EPYC), summing to 49 s.", "Together these used 49 vCPU-minutes."]}}